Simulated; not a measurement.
{"formula": "Li3(TeO3)(OH)", "space_group": "P2_1/m", "property": "relaxed structure and formation energy", "method": {"name": "r²SCAN+rVV10", "program": "dft", "known_error": "On layered crystals in our tests, it missed measured formation enthalpies by 0.08 eV per atom and volumes by 1.9% on average. Its competing phases and elements may have used one too. Put on one zero, their energies agreed within 0.13 meV per atom in nine of ten, but about one magnetic run in fifty ended in another state."}, "notes": ["A learned potential took the relaxation's first steps, and DFT finished it. No distortion of lower symmetry was looked for, except any that an order of spins or orbitals brings, so the crystal may be unstable against one.", "The values with spin–orbit coupling rest on a further run, with no atom moved. All the others leave it out.", "The hull is built from a list of measured and predicted phases of these elements, in the same method. Most of those were relaxed by a learned potential and then loosely by DFT, which in a few left the potential's cell as it was.", "A label such as Li1 counts that element's sites, in the structure's order.", "The formation energy is relative to bcc Li, H₂ molecules, trigonal Te and O₂ molecules.", "Our list of phases has no other structure of this formula, so none was compared.", "The gap in r²SCAN+rVV10 is typically 20 to 30% too narrow, by our tests."], "values": {"formation_energy_eV_per_atom": -1.761, "energy_above_hull_meV_per_atom": 0, "cohesive_energy_eV_per_atom": 4.11, "band_gap_eV": 4.09, "gap_is_direct": false, "least_direct_gap_eV": 4.27, "density_g_per_cm3": 3.48, "volume_Å3_per_atom": 11.32, "magnetic_order": "none", "formation_energy_with_spin_orbit_eV_per_atom": -1.756, "band_gap_with_spin_orbit_eV": 4.08, "least_direct_gap_with_spin_orbit_eV": 4.25, "dimensions_of_bonding": 2, "is_polar": false, "nearest_neighbours_Å": {"H–O": 0.96, "Te–O": 1.87, "Li–O": 1.89}, "neighbours": {"Li1 and Li2": "4 O at 1.89 to 2.02 Å [LiO₄, with angles of 94 to 123°]", "H": "1 O at 0.96 Å, facing 1 O at 2.31 Å (O–H···O 163°)", "Te": "3 O at 1.87 Å [TeO₃ trigonal pyramid]", "O1 and O3": "1 Te at 1.87 Å and 3 Li at 1.95 to 2.02 Å", "O2": "1 H at 0.96 Å and 3 Li (1 at 1.89 and 2 at 1.90 Å)"}, "shortest_distances_of_other_pairs_Å": {"Li–Li": 2.67}, "lowest_mixture_of_other_formulas": [{"formula": "Li2TeO3", "space_group": "C2/c", "share_of_atoms": 0.667, "formation_energy_eV_per_atom": -1.802, "structure_is_from": "the Materials Project"}, {"formula": "LiOH", "space_group": "P4_2/mbc", "share_of_atoms": 0.333, "formation_energy_eV_per_atom": -1.67, "structure_is_from": "our own calculations"}], "energy_above_that_mixture_meV_per_atom": -3}, "measured": ["Measured at 293 K: a = 5.433 Å, b = 6.309 Å, c = 6.771 Å and β = 113.20° (Revue de Chimie Minerale 20, 129, 1983; COD 1517993). The relaxed volume is 4.5% smaller. In the measured cell, the relaxed fractional coordinates put every atom but H within 0.08 Å of its measured place, and every H within 0.20 Å. A measured place of H is often rough, above all where it was found with X-rays, which hardly see H and put it too near the atom that it is bonded to.", "Measured: volume 11.85 Å³/atom (293 K, diffraction)."], "structure": {"cell": {"a": 5.388, "b": 6.299, "c": 6.55, "beta": 113.53}, "sites": [["Li", "2e", 0.2195, 0.25, 0.1508], ["Li", "4f", 0.2468, 0.5165, 0.8433], ["H", "2e", 0.0411, 0.25, 0.458], ["Te", "2e", 0.6728, 0.25, 0.6744], ["O", "2e", 0.0505, 0.25, 0.8144], ["O", "2e", 0.9806, 0.25, 0.2984], ["O", "4f", 0.4032, 0.5257, 0.1735]], "relaxed_in": "r²SCAN+rVV10", "before_relaxation": {"source": "a measured one from the Crystallography Open Database", "space_group": "P2_1/m", "cell": {"a": 5.433, "b": 6.309, "c": 6.771, "beta": 113.2}, "sites": [["Li", "2e", 0.216, 0.25, 0.148], ["Li", "4f", 0.247, 0.517, 0.846], ["H", "2e", 0.01, 0.25, 0.43], ["Te", "2e", 0.6761, 0.25, 0.6864], ["O", "2e", 0.048, 0.25, 0.824], ["O", "2e", 0.976, 0.25, 0.289], ["O", "4f", 0.405, 0.5259, 0.172]]}}, "notes_on_the_results": {"notes": ["Through its 4 O, each Li shares edges with 2 Li, and corners with 4 Li (Li–O–Li 101 to 119°) and 3 Te. Through its 3 O, Te shares corners with 9 Li.", "The strongest bonds, judged by their lengths, form layers, and the shortest contact between those is H–O at 2.31 Å. Between atoms other than H it is O–O at 3.25 Å.", "No moments survive from a start with parallel spins.", "The band gap is indirect, from the zone-boundary point k = (0, 0, 0.5) to the zone-boundary point k = (0.5, 0, −0.5). The least direct gap lies at the zone-boundary point k = (0.5, 0, 0). Here k is in the reciprocal axes of the conventional cell."]}, "run_times": {"relaxation_and_ground_state": ["r²SCAN+rVV10 single point (18 atoms, 48 k-points, spin-polarised): 7 s on 16 vCPUs (AMD EPYC).", "r²SCAN+rVV10 single point (18 atoms, 36 k-points): 6 s on 4 vCPUs (AMD EPYC).", "r²SCAN+rVV10 relaxation, 2 runs (18 atoms): 11 s (180 k-points, 2 steps) and 13 s (48 k-points, 10 steps) on 16 vCPUs (AMD EPYC).", "r²SCAN+rVV10 single point with band energies, 2 runs (18 atoms, 48 k-points): 8 s (bands at 35 k-points) and 9 s (bands at 124 k-points) on 16 vCPUs (AMD EPYC).", "r²SCAN+rVV10 single point with band energies (18 atoms, 48 k-points, bands at 10 k-points): 9 s on 4 vCPUs (AMD EPYC).", "r²SCAN+rVV10+SOC single point with band energies (18 atoms, 36 k-points, bands at 14 k-points): 9 s on 16 vCPUs (AMD EPYC).", "Together these used 16 vCPU-minutes."]}}